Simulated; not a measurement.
{"formula": "CaSnTeO6", "space_group": "P312", "property": "relaxed structure and formation energy", "method": {"name": "r²SCAN", "program": "our DFT code", "known_error": "On oxides and halides in our tests, it missed measured formation enthalpies by 0.07 eV per atom and volumes by 1% on average. Its competing phases and elements may have used any of our builds. Put on one zero, their energies agreed within 0.13 meV per atom in nine of ten, but about one magnetic run in fifty ended in another state."}, "notes": ["A learned potential took the relaxation's first steps, and DFT finished it. No distortion of lower symmetry was looked for, except any that an order of spins or orbitals brings, so the crystal may be unstable against one.", "The values with spin–orbit coupling rest on a further run, with no atom moved. All the others leave it out. In our tests on six compounds, our DFT code and VASP differed by 0.01 eV per atom on average in the coupling's effect on the formation energy.", "The hull is built from a list of measured and predicted phases of these elements, in the same method. Most of those were relaxed by a learned potential and then loosely by DFT, which in a few left the potential's cell as it was.", "Our list of phases has no other structure of this formula, so none was compared.", "The gap in r²SCAN is typically 20 to 30% too narrow, by our tests."], "values": {"formation_energy_eV_per_atom": -1.948, "energy_above_hull_meV_per_atom": 0, "cohesive_energy_eV_per_atom": 4.69, "band_gap_eV": 3.45, "gap_is_direct": false, "least_direct_gap_eV": 3.75, "density_g_per_cm3": 5.25, "volume_Å3_per_atom": 13.44, "magnetic_order": "none", "formation_energy_with_spin_orbit_eV_per_atom": -1.937, "band_gap_with_spin_orbit_eV": 3.45, "least_direct_gap_with_spin_orbit_eV": 3.75, "dimensions_of_bonding": 3, "is_polar": false, "nearest_neighbours_Å": {"Te–O": 1.94, "Sn–O": 2.07, "Ca–O": 2.4}, "neighbours": {"Ca": "6 O at 2.40 Å [CaO₆ octahedron]", "Sn": "6 O at 2.07 Å [SnO₆ octahedron, angles 78 to 95°]", "Te": "6 O at 1.94 Å [TeO₆ octahedron, angles 84 to 93°]", "O": "1 Te at 1.94 Å, 1 Sn at 2.07 Å (Te–O–Sn 99°) and 1 Ca at 2.40 Å"}, "shortest_distances_of_other_pairs_Å": {"Ca–Sn": 3.95}, "lowest_mixture_of_other_formulas": [{"formula": "CaTeO4", "space_group": "Pbcn", "share_of_atoms": 0.667, "formation_energy_eV_per_atom": -1.963, "structure_is_from": "the Materials Project"}, {"formula": "SnO2", "space_group": "P4_2/mnm", "share_of_atoms": 0.333, "formation_energy_eV_per_atom": -1.869, "structure_is_from": "the Materials Project"}], "energy_above_that_mixture_meV_per_atom": -16}, "structure": {"cell": {"a": 5.282, "c": 5.007}, "sites": [["Ca", "1a", 0, 0, 0], ["Sn", "1d", "1/3", "2/3", 0.5], ["Te", "1f", "2/3", "1/3", 0.5], ["O", "6l", 0.3762, 0.0187, 0.7169]], "relaxed_in": "r²SCAN", "before_relaxation": {"source": "a calculated one, made by putting other elements into a structure from the Materials Project or the Crystallography Open Database and relaxing it with the learned potential PET-OMat", "space_group": "P312", "cell": {"a": 5.346, "c": 5.084}, "sites": [["Ca", "1a", 0, 0, 0], ["Sn", "1d", "1/3", "2/3", 0.5], ["Te", "1f", "2/3", "1/3", 0.5], ["O", "6l", 0.3762, 0.0186, 0.7175]]}}, "notes_on_the_results": {"notes": ["Through its 6 O, Ca shares corners with 6 Sn and 6 Te. Through its 6 O, Sn shares edges with 3 Te, and corners with 6 Ca. Through its 6 O, Te shares edges with 3 Sn, and corners with 6 Ca.", "The formation energy is relative to fcc Ca, grey Sn, trigonal Te and O₂ molecules.", "The relaxed crystal is itself among the listed phases, one from OQMD.", "No moments survive from a start with parallel spins.", "The band gap is indirect, from a point near k = (0.66, −0.32, 0.24) to Γ. The least direct gap lies at Γ. Here k is in the reciprocal axes of the conventional cell."]}, "run_times": {"relaxation_and_ground_state": ["Our DFT code, r²SCAN single point, 3 runs (9 atoms): from 6 s (4×4×4 k-mesh) to 10 s (392 k-points) on 4 vCPUs (AMD EPYC), summing to 26 s.", "Our DFT code, r²SCAN relaxation (9 atoms, 96 k-points, 6 steps): 11 s on 4 vCPUs (AMD EPYC).", "Our DFT code, r²SCAN single point with band energies, 3 runs (9 atoms, 96 k-points): from 8 s (bands at 15 k-points) to 11 s (bands at 66 k-points) on 4 vCPUs (AMD EPYC), summing to 28 s.", "Our DFT code, r²SCAN+SOC single point with band energies (9 atoms, 4×4×4 k-mesh, bands at 11 k-points): 17 s on 4 vCPUs (AMD EPYC).", "Together these used 5.5 vCPU-minutes."]}}